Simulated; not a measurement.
{"material": "amorphous SiO₂/largely crystalline HfO₂ with an oxide layer of Th", "family": "dipole layers between amorphous silica and largely crystalline hafnia", "design": {"dopant": "Th", "codopant": null, "share": 50}, "added_cations_1e14_per_cm2": {"Th": 7.26}, "method": "Learned potentials made this structure. NEP89 quenched the two films, and PET-MAD relaxed them, and then, with every mass set to 25 u, melted the middle of the stack at 5000 K, held it at 3200 K for 4.5 ps, cooled it to 1400 K in 9 ps and then to 100 K, and relaxed it. r²SCAN at 500 eV (PAW, Γ point, dipole correction) then relaxed it for up to 12 steps, towards 0.12 eV/Å. Atoms tagged 0 stayed where the potentials put them, and those tagged 2 moved as one body. The undoped stacks' and crystalline oxides' values were calculated beforehand in the DFT code, with the same PAW files. A threshold shift is the vacuum step of a blank, which is the same stack with a layer of HfO₂, less this stack's.", "check_against_measurements": "This method missed its check: for six elements, differences between mean shifts were 0.32 V off, where 0.25 was allowed and predicting no change gives 0.44. That supports a large change's direction, and not its size. The other quantities are unchecked. No measured shift was compared for Th.", "limits": "There is no silicon channel, gate metal or fixed charge, and the layer was put at the interface by hand. The potentials have no explicit long-range electrostatics. PET-MAD's energies favour large dipoles more than r²SCAN's do, so it probably exaggerates differences between layers. The slab's free faces can set its gap. The melt's height is fixed by an assumed volume for each oxide, which the added thickness mostly repeats.", "note": "This is one small glass. Its step scatters from glass to glass by 0.6 to 1.2 V, depending on the layer, so only the mean of many is a prediction. A state's shares are as the DFT code divides it among the atoms, and another division would give other shares.", "zero_of_the_shifts": "The blank only adds HfO₂ to HfO₂, which should shift nothing, yet its vacuum step lies 0.26 ± 0.05 V from that of the stack with no layer, for an unknown cause. So the zero of these shifts is unsure by about that much, and those from the blank were mostly more negative than the measured ones.", "threshold_shift_of_all_cells_V": {"mean": -0.469, "standard_error": 0.066, "cells": 127, "mean_from_the_stack_with_no_layer": -0.197}, "r2SCAN": {"vacuum_step_hafnia_less_silica_eV": -1.615, "slab_gap_eV": 4.412, "highest_filled_state_shares": {"O": 0.95, "Si": 0.0, "Hf": 0.04, "Th": 0.0}, "lowest_empty_state_shares": {"O": 0.38, "Si": 0.0, "Hf": 0.58, "Th": 0.04}, "threshold_shift_V": -0.243, "largest_force_left_eV_per_angstrom": 0.235, "dopants": {"Th": {"effective_coordination_number": 6.01, "oxygen_bond_angstrom": 2.354, "share_of_its_oxygens_on_Si": 0.52, "share_of_its_oxygens_on_Hf": 0.39}}, "Si_O_Si_bridges": 40, "oxygens_on_one_Si": 16, "O_O_bonds": 0}, "structure_from_the_learned_potentials": {"cell_angstrom": [10.5, 10.5, 30.0], "elements": "O O Si O Si O O O O O Si Si O O O O O O O Si O O Si O O O O O Si O O O O Si O Si O Si O O Si O O O Si O O O Si O Si Si Si Si Si O O O O O O O O O Si Si Si Si O Si O Si Hf O O O Hf Hf O O O O O O Hf Hf O O O O O O O O O O O O O O O Hf Hf O O Hf Hf O O Hf Hf O O O Hf O O Hf Hf Hf O Hf O O O O O Hf O O Hf Hf O Hf O O O O Hf Hf O O Hf Hf Th O O O O O Th Th Th O O O O Th O O O O Th Th O Th O O", "tags": "000100110111100000111011001101010000010101100100101111111100111110000000112212212121222121111221222222112111122221221122112121122211211112121112111111111111111111111111", "positions_angstrom": [[3.497, 2.172, 6.449], [4.709, 10.22, 8.776], [0.591, 2.062, 8.811], [7.414, 2.601, 9.419], [2.102, 1.363, 6.459], [1.678, 7.81, 5.351], [0.774, 2.075, 10.417], [2.893, 3.239, 11.48], [9.574, 1.588, 8.467], [8.568, 0.775, 10.811], [6.736, 3.954, 9.93], [7.824, 5.279, 12.472], [5.406, 3.848, 10.861], [1.025, 2.388, 5.794], [9.637, 4.157, 6.542], [4.038, 8.484, 6.003], [7.383, 0.137, 8.418], [5.687, 0.768, 6.609], [4.508, 7.811, 11.189], [3.984, 4.436, 11.423], [9.996, 6.434, 10.783], [10.448, 8.305, 9.084], [4.494, 1.009, 9.704], [7.789, 4.646, 11.006], [1.365, 6.654, 7.732], [8.922, 6.267, 8.163], [8.031, 7.996, 9.99], [2.278, 7.784, 10.024], [2.509, 8.99, 6.109], [9.369, 9.089, 12.147], [2.26, 10.498, 5.584], [3.062, 0.913, 10.394], [4.19, 7.248, 8.38], [8.236, 1.189, 9.286], [9.948, 6.637, 5.816], [6.011, 10.142, 7.75], [7.526, 5.428, 6.122], [3.739, 7.076, 9.943], [5.747, 3.474, 6.524], [4.423, 9.973, 12.803], [4.978, 2.168, 7.064], [7.91, 6.988, 12.394], [10.439, 3.932, 15.867], [4.911, 2.234, 8.707], [9.001, 5.64, 6.671], [4.967, 7.61, 13.861], [5.216, 6.1, 6.484], [1.629, 1.094, 8.008], [9.065, 4.207, 15.038], [0.963, 3.523, 8.171], [4.124, 8.342, 12.689], [9.359, 7.15, 9.468], [3.224, 2.375, 16.476], [2.108, 1.839, 11.335], [8.01, 8.443, 11.535], [3.596, 5.513, 10.254], [3.951, 5.133, 12.858], [1.661, 1.105, 12.69], [6.573, 4.87, 8.577], [2.074, 9.091, 7.662], [5.954, 3.624, 15.984], [5.592, 0.926, 10.861], [8.474, 2.758, 14.57], [3.495, 1.42, 15.228], [5.814, 0.159, 12.24], [6.244, 4.941, 6.97], [4.938, 7.596, 7.012], [1.471, 7.997, 8.657], [6.199, 8.6, 7.284], [1.042, 6.544, 6.133], [1.518, 5.007, 5.849], [0.704, 3.779, 6.569], [8.128, 1.119, 19.263], [4.801, 4.835, 20.92], [6.504, 6.463, 22.833], [10.004, 3.94, 22.644], [6.69, 4.126, 20.478], [8.254, 5.348, 23.126], [8.25, 9.227, 24.579], [8.608, 2.871, 20.128], [6.504, 3.939, 22.642], [6.637, 5.051, 18.63], [3.004, 6.463, 22.835], [5.073, 6.26, 16.453], [4.753, 5.349, 23.125], [1.252, 0.1, 23.111], [8.257, 6.788, 24.646], [8.278, 5.279, 20.984], [10.003, 1.22, 22.825], [9.268, 7.824, 14.722], [6.236, 2.35, 19.669], [3.132, 3.956, 16.08], [3.048, 8.173, 16.185], [4.751, 9.228, 24.583], [4.754, 6.788, 24.649], [6.26, 10.219, 18.887], [6.501, 9.191, 22.63], [4.752, 3.974, 24.595], [10.004, 6.466, 22.824], [4.752, 1.532, 24.64], [10.004, 9.194, 22.628], [6.504, 7.938, 24.216], [8.351, 6.531, 18.137], [4.721, 10.418, 21.017], [3.004, 9.189, 22.629], [1.391, 1.123, 19.173], [10.006, 4.295, 20.447], [1.292, 5.159, 21.011], [6.657, 5.136, 13.531], [1.252, 5.348, 23.124], [10.004, 7.936, 24.211], [1.254, 3.974, 24.596], [1.253, 1.532, 24.642], [1.819, 2.12, 17.259], [3.004, 7.937, 24.216], [3.003, 1.215, 22.824], [5.389, 10.044, 16.119], [1.099, 4.246, 17.44], [10.004, 2.682, 24.224], [6.503, 2.681, 24.222], [1.582, 6.029, 16.751], [4.713, 1.114, 19.344], [8.252, 3.974, 24.598], [3.207, 4.624, 18.544], [3.002, 3.939, 22.64], [0.898, 3.132, 19.413], [9.951, 5.162, 18.572], [4.752, 0.099, 23.11], [1.249, 6.787, 24.646], [6.503, 1.216, 22.828], [5.057, 4.517, 17.428], [2.943, 4.117, 20.444], [8.253, 1.532, 24.644], [3.021, 9.098, 20.493], [10.03, 0.594, 18.756], [6.781, 9.353, 12.036], [7.9, 1.031, 17.223], [1.252, 9.227, 24.582], [1.406, 7.858, 17.483], [8.253, 0.102, 23.11], [7.978, 10.442, 20.878], [7.29, 7.859, 16.909], [6.547, 8.98, 20.522], [3.003, 2.681, 24.22], [6.411, 1.519, 15.541], [8.26, 5.324, 15.975], [1.021, 9.665, 16.603], [4.47, 2.218, 17.541], [9.186, 5.009, 13.446], [0.002, 0.143, 14.506], [0.059, 7.136, 12.877], [9.019, 0.892, 12.999], [9.245, 9.701, 16.349], [7.64, 7.627, 19.606], [3.175, 2.169, 20.107], [9.867, 7.788, 17.682], [7.936, 10.351, 14.683], [2.152, 10.257, 14.577], [1.521, 10.497, 20.847], [3.164, 10.322, 18.732], [1.294, 5.817, 13.905], [6.492, 1.251, 13.184], [3.237, 6.02, 14.77], [7.085, 6.974, 14.812], [4.774, 8.134, 19.832], [4.977, 8.508, 17.462], [2.536, 8.254, 13.168], [2.068, 7.848, 19.308]]}, "structure_after_r2SCAN": {"cell_angstrom": [10.5, 10.5, 30.0], "elements": "O O Si O Si O O O O O Si Si O O O O O O O Si O O Si O O O O O Si O O O O Si O Si O Si O O Si O O O Si O O O Si O Si Si Si Si Si O O O O O O O O O Si Si Si Si O Si O Si Hf O O O Hf Hf O O O O O O Hf Hf O O O O O O O O O O O O O O O Hf Hf O O Hf Hf O O Hf Hf O O O Hf O O Hf Hf Hf O Hf O O O O O Hf O O Hf Hf O Hf O O O O Hf Hf O O Hf Hf Th O O O O O Th Th Th O O O O Th O O O O Th Th O Th O O", "tags": "000100110111100000111011001101010000010101100100101111111100111110000000112212212121222121111221222222112111122221221122112121122211211112121112111111111111111111111111", "positions_angstrom": [[3.497, 2.172, 6.449], [4.709, 10.22, 8.776], [0.591, 2.062, 8.811], [7.388, 2.561, 9.32], [2.102, 1.363, 6.459], [1.678, 7.81, 5.351], [0.816, 2.07, 10.431], [3.015, 3.274, 11.426], [9.574, 1.588, 8.467], [8.62, 0.812, 10.793], [6.863, 3.95, 9.877], [8.367, 5.252, 12.146], [5.577, 3.882, 10.854], [1.025, 2.388, 5.794], [9.637, 4.157, 6.542], [4.038, 8.484, 6.003], [7.383, 0.137, 8.418], [5.687, 0.768, 6.609], [4.689, 7.82, 11.071], [4.15, 4.441, 11.381], [10.006, 6.41, 10.775], [10.448, 8.305, 9.084], [4.549, 1.006, 9.715], [8.121, 4.586, 10.71], [1.365, 6.654, 7.732], [8.922, 6.267, 8.163], [8.023, 7.946, 9.923], [2.303, 7.771, 10.028], [2.509, 8.99, 6.109], [9.457, 9.076, 11.913], [2.26, 10.498, 5.584], [3.12, 0.905, 10.436], [4.19, 7.248, 8.38], [8.236, 1.189, 9.286], [9.948, 6.637, 5.816], [6.011, 10.142, 7.75], [7.526, 5.428, 6.122], [3.786, 7.084, 9.933], [5.747, 3.474, 6.524], [4.65, 9.952, 12.808], [4.978, 2.168, 7.064], [7.999, 6.919, 12.292], [11.201, 3.857, 15.496], [4.911, 2.234, 8.707], [9.001, 5.64, 6.671], [5.367, 7.516, 13.734], [5.216, 6.1, 6.484], [1.629, 1.094, 8.008], [9.811, 4.17, 14.695], [0.963, 3.523, 8.171], [4.498, 8.301, 12.614], [9.375, 7.126, 9.457], [3.782, 2.358, 16.106], [2.204, 1.901, 11.319], [8.065, 8.369, 11.472], [3.66, 5.524, 10.267], [4.182, 5.099, 12.83], [1.673, 1.238, 12.694], [6.573, 4.87, 8.577], [2.074, 9.091, 7.662], [6.524, 3.875, 15.699], [5.668, 0.939, 10.85], [9.189, 2.727, 14.241], [4.009, 1.438, 14.836], [6.024, 0.179, 12.208], [6.244, 4.941, 6.97], [4.938, 7.596, 7.012], [1.471, 7.997, 8.657], [6.199, 8.6, 7.284], [1.042, 6.544, 6.133], [1.518, 5.007, 5.849], [0.704, 3.779, 6.569], [8.642, 1.008, 18.977], [5.382, 4.683, 20.598], [7.119, 6.332, 22.505], [10.619, 3.809, 22.315], [7.297, 3.998, 20.163], [8.869, 5.217, 22.797], [8.864, 9.096, 24.251], [9.107, 2.749, 19.878], [7.119, 3.808, 22.313], [7.194, 4.982, 18.347], [3.618, 6.332, 22.506], [5.36, 6.244, 16.308], [5.368, 5.218, 22.797], [1.867, -0.03, 22.783], [8.872, 6.657, 24.317], [8.888, 5.154, 20.657], [10.618, 1.089, 22.497], [9.256, 7.699, 14.496], [6.768, 2.284, 19.262], [3.64, 3.952, 15.822], [3.414, 8.273, 15.973], [5.366, 9.097, 24.254], [5.368, 6.656, 24.32], [6.879, 10.101, 18.58], [7.116, 9.06, 22.301], [5.367, 3.843, 24.266], [10.619, 6.335, 22.495], [5.366, 1.401, 24.311], [10.619, 9.063, 22.299], [7.119, 7.807, 23.887], [8.885, 6.361, 17.926], [5.329, 10.345, 20.679], [3.618, 9.058, 22.3], [1.904, 0.901, 18.712], [10.591, 4.103, 20.135], [1.879, 4.976, 20.7], [7.234, 4.741, 13.173], [1.867, 5.217, 22.796], [10.619, 7.805, 23.882], [1.869, 3.844, 24.268], [1.868, 1.401, 24.314], [2.414, 2.0, 16.911], [3.618, 7.806, 23.888], [3.617, 1.084, 22.495], [5.994, 10.125, 15.874], [1.676, 4.156, 17.214], [10.618, 2.551, 23.895], [7.118, 2.55, 23.893], [2.142, 6.02, 16.727], [5.278, 1.007, 18.965], [8.867, 3.843, 24.269], [3.689, 4.49, 18.286], [3.616, 3.808, 22.312], [1.432, 2.931, 19.075], [10.501, 5.001, 18.294], [5.366, -0.032, 22.781], [1.863, 6.656, 24.317], [7.118, 1.084, 22.499], [5.527, 4.484, 17.224], [3.526, 3.933, 20.164], [8.868, 1.401, 24.315], [3.635, 9.003, 20.195], [10.528, 0.508, 18.644], [6.862, 9.311, 11.935], [8.48, 0.93, 16.94], [1.867, 9.096, 24.253], [1.86, 7.875, 17.37], [8.868, -0.029, 22.782], [8.546, 10.325, 20.599], [7.729, 7.602, 16.707], [7.148, 8.859, 20.211], [3.618, 2.55, 23.891], [7.081, 1.649, 15.294], [8.982, 5.133, 15.743], [1.417, 9.799, 16.654], [5.07, 2.207, 17.144], [9.731, 5.037, 13.142], [0.61, -0.875, 14.038], [0.33, 7.411, 12.816], [9.738, 0.831, 12.697], [9.551, 9.378, 15.989], [8.3, 7.517, 19.396], [3.76, 2.019, 19.73], [10.367, 7.647, 17.374], [8.64, 10.58, 14.407], [2.679, 10.11, 14.6], [2.161, 10.402, 20.477], [3.816, 10.142, 18.348], [1.414, 6.163, 14.092], [6.73, 1.241, 13.132], [3.454, 6.091, 14.669], [7.301, 6.325, 14.689], [5.37, 8.034, 19.488], [5.54, 8.519, 17.139], [2.935, 8.159, 13.114], [2.525, 7.769, 19.165]]}, "run_times": ["melt and quench of 2 cells with the learned potential PET-MAD, 64 runs (168 atoms): 2,776 to 5,001 s each on 4 vCPUs (AMD EPYC, Intel Xeon).", "r²SCAN relaxation, 127 runs (168 atoms): 162 to 802 s each on 16 vCPUs (AMD EPYC, Intel Xeon).", "HSE06 single point, 4 runs (168 atoms): 509 to 933 s each on 16 vCPUs (AMD EPYC, Intel Xeon)."]}